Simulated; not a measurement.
{"formula": "LiV3I8", "space_group": "R-3m", "property": "magnetocrystalline anisotropy and orbital moments", "method": {"name": "r²SCAN with spin–orbit coupling, by second variation with a local stand-in for r²SCAN's exchange–correlation kernel in the spins' response", "program": "dft", "known_error": "On 20 ferromagnetic metals in our tests, given their measured structures and orders, it had the measured easy direction for 15 and the anisotropy constant within a factor of two for 10, but another order can reverse its sign."}, "notes": ["The finest k-mesh has 1,000 points, with 209 empty bands and a smearing of 0.1 eV.", "An element's sites are numbered as they come in the structure.", "The remaining notes are on the crystal's structure and ground state.", "r²SCAN+U+rVV10 can choose the wrong magnetic order, or give one to a crystal that really has none."], "caution": "The crystal's structure or ground state is in some doubt; see the notes after the results.", "values": {"anisotropy_constant_MJ_per_m3": null}, "structure": {"cell": {"a": 8.156, "c": 20.089}, "sites": [["Li", "3a", 0, 0, 0], ["V", "9e", 0.5, 0, 0], ["I", "6c", 0, 0, 0.2526], ["I", "18h", 0.162, 0.838, 0.5869]], "relaxed_in": "r²SCAN+U+rVV10 (U = 1 eV on V)", "starting_structure": "a guess, made by putting other elements into another crystal's structure, and relaxing or resizing it with learned potentials"}, "ground_state": {"method": "r²SCAN+U+rVV10", "program": "dft", "energy_above_hull_meV_per_atom": 4, "magnetic_order": "ferromagnetic"}, "notes_on_the_results": {"notes": ["None of the figures below is given as a value, since it is an oxide or a halide that comes out as a metal, which is often false and then spoils the anisotropy.", "Spin–orbit coupling is added to the collinear state by second variation. In r²SCAN the spin moments within atomic spheres are V 2.48, I1 −0.03, I2 −0.04 μB. This calculation leaves out the U, so its moments and gap differ from the ground state's. The net spin moment gives μ₀M = 0.24 T.", "The easy axis comes out as c. Spins at right angles to it, along a, cost 0.011 meV per magnetic atom more, so K = 0.014 MJ/m³, to within about 0.098 from the k-points and their smearing.", "Orbital moments within atomic spheres, in second variation, with the spins along c and then along a, and positive where parallel to the atom's spin: V −0.007 and −0.015; I1 0.004 and 0.004; I2 0.008 and 0.007 μB.", "The remaining notes are on the crystal's structure and ground state.", "The ground state's Fermi level lies about 0.2 eV below a gap of about 1.9 eV, with 1 hole between them for every 12 atoms.", "The crystal comes out as a metal with its U, which suits insulators: a U favours moments, and an order of charges or orbitals that would open a gap can be missed."]}, "run_times": {"this_property": ["r²SCAN single point with force-theorem magnetic anisotropy, 2 runs (12 atoms, 5×5×5 k-mesh, spin-polarised): 1.8 min (10×10×10 k-mesh for the non-self-consistent bands) and 1.9 min on 16 vCPUs.", "pymatgen, Ewald sums of magnetic dipoles: 2 s on 4 vCPUs (AMD EPYC).", "Together these used 60 vCPU-minutes."]}}